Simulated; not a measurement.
{"formula": "ErAu4", "space_group": "I4/m", "property": "electric field gradients and quadrupole couplings", "method": {"name": "r²SCAN", "program": "our DFT code", "known_error": "These runs use's own PAW data, which differ from the ground state's."}, "notes": ["The gradients are for atoms at rest. Vzz is the tensor's principal value of largest size. A coupling is the size of eQVzz/h, for the isotope's tabulated quadrupole moment Q (Stone, IAEA, INDC(NDS)-0833, 2021).", "Spin–orbit coupling is left out, which can move the gradients at and beside Au. In our tests it moved some heavy elements' by next to nothing, and Bi's in Bi₂Se₃ by over half.", "In our tests on five metals of lanthanides with 4f in the core, each relaxed in both codes, our DFT code's and VASP's gradients at atoms other than the lanthanide and Pt differed by up to a quarter, and small ones and their asymmetries by more.", "Any hyperfine field from the 4f moments of Er is left out.", "The remaining notes are on the crystal's structure and ground state.", "Er is calculated as trivalent, with its 4f electrons held in the core, so their moment and levels are left out. Its PAW file is pslibrary's, regenerated with an added f projector that was set by agreement with VASP.", "The ground state's values with spin–orbit coupling are our DFT code's without it, plus the changes that VASP finds in r²SCAN, since our DFT code can't add it with our PAW files that hold 4f electrons in the core."], "values": {"sites": {"Er": {"Vzz_1e21_V_per_m2": null}, "Au": {"Vzz_1e21_V_per_m2": -8.13, "asymmetry": 0.64, "Vzz_axis": "at right angles to c", "isotope": "197Au", "quadrupole_coupling_size_MHz": 108, "highest_NQR_line_MHz": 57.4}}}, "structure": {"cell": {"a": 6.716, "c": 4.157}, "sites": [["Er", "2a", 0, 0, 0], ["Au", "8h", 0.1994, 0.3996, 0]], "relaxed_in": "r²SCAN", "starting_structure": "a calculated one from the Materials Project"}, "ground_state": {"method": "r²SCAN", "program": "our DFT code", "energy_above_hull_meV_per_atom": 0, "magnetic_order_without_4f_moments": "none"}, "notes_on_the_results": {"notes": ["In 10²¹ V/m², Vzz comes out as −4.48 (asymmetry 0.00) at Er. That isn't given as a value, since the 4f electrons are frozen as a round shell, which leaves out their own gradient.", "By Löwdin's projections in our DFT code, Au's d orbitals hold 9.68 electrons, and dxy + dx²−y² − (dxz + dyz)/2 − dz² is −0.02, with z along the axis of Vzz. These counts move charge from anions to cations, so they compare only between sites with like neighbours, and to about 0.03 electron. A positive imbalance makes Vzz more positive, but uneven p orbitals, which aren't counted, often outweigh it.", "The gradient at Au is less sure than the known error says. Those of linear gold(I) were 11 to 38% too small, and those of square-planar gold(III) up to 1.9 mm/s off, most of all where the measured one is near zero."]}, "run_times": {"this_property": ["Our DFT code, r²SCAN single point with electric field gradients (5 atoms, 4,320 k-points): 42 s on 4 vCPUs (Intel Xeon).", "Our DFT code, r²SCAN single point with electric field gradients on a coarser k-mesh as a check (5 atoms, 2,048 k-points): 47 s on 4 vCPUs (Intel Xeon).", "Our DFT code, r²SCAN single point (5 atoms, 1,215 k-points): 22 s on 4 vCPUs (AMD EPYC).", "Together these used 7.4 vCPU-minutes."]}}